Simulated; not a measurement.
{"formula": "CsTbCdSe3", "space_group": "Cmcm", "property": "relaxed structure and ground state", "method": {"name": "MS2", "program": "VASP 6.6.1", "in_general": "The crystal is relaxed with density functional theory in VASP, a plane-wave PAW code, using MS2, a meta-GGA functional, with spin. DFT starts from a learned potential's guess (PET-MAD or PET-OMat) where that lies near the starting structure, and from the starting structure too where the guess goes far. A few collinear magnetic orders are tried wherever a moment survives, and the relaxation keeps the starting symmetry unless such an order lowers it. All this is at 0 K, for perfectly ordered crystals, without zero-point energy, spin–orbit coupling, a Hubbard U or long-range dispersion forces. VASP gives the energies, forces and stresses, and our own optimiser moves the atoms and the cell, with the stress corrected for the finite cutoff. In our tests, runs on one structure settled in states up to 0.17 eV per atom apart, and volumes were up to 8% too small.", "caveats": ["Holding 4f in the core can leave false steps in formation energy against La and Lu, which keep it in the valence. We haven't measured them in MS2. A frozen 4f shell overstates the lanthanides' contraction. In our r²SCAN tests against measured cells, insulators' volumes were typically 2% too large with Pr or Nd and 1 to 2% too small with Dy to Tm, against 0.5% too large with Y, La or Lu.", "Our PAW files hold the 4f electrons of Tb in the core, as those of a trivalent ion, so its 4f moments and levels are left out unless a method treats that shell by name."]}, "notes": ["Tb is calculated as trivalent, with its 4f electrons held in the core, so their moment and levels are left out.", "Holding 4f in the core can leave false steps in formation energy against La and Lu, which keep it in the valence. We haven't measured them in MS2. A frozen 4f shell overstates the lanthanides' contraction. In our r²SCAN tests against measured cells, insulators' volumes were typically 2% too large with Pr or Nd and 1 to 2% too small with Dy to Tm, against 0.5% too large with Y, La or Lu."], "structure": {"cell": {"a": 4.26, "b": 16.135, "c": 11.073}, "sites": [["Cs", "4c", 0, 0.2547, 0.25], ["Tb", "4a", 0, 0, 0], ["Cd", "4c", 0, 0.5385, 0.25], ["Se", "4c", 0, 0.9391, 0.25], ["Se", "8f", 0, 0.3822, 0.5465]], "relaxed_in": "MS2", "starting_structure": "a measured one from the Crystallography Open Database", "before_relaxation": {"space_group": "Cmcm", "cell": {"a": 4.261, "b": 15.832, "c": 11.11}, "sites": [["Cs", "4c", 0, 0.2574, 0.25], ["Tb", "4a", 0, 0, 0], ["Cd", "4c", 0, 0.5416, 0.25], ["Se", "4c", 0, 0.9402, 0.25], ["Se", "8f", 0, 0.3793, 0.546]]}}, "values": {"volume_Å3_per_atom": 31.71, "density_g_per_cm3": 5.6, "formation_energy_eV_per_atom": -1.439, "band_gap_eV": 2.54, "least_direct_gap_eV": 2.54, "magnetic_order_without_4f_moments": "none"}, "measured": ["Measured at 153 K: a = 4.261 Å, b = 15.832 Å and c = 11.110 Å (Mitchell et al., Inorganic Chemistry, 2003; COD 4313793). The relaxed volume is 1.6% larger. In the measured cell, the relaxed fractional coordinates put every atom within 0.05 Å of its measured place."], "notes_on_the_results": {"notes": ["Relaxed CsTbCdSe₃: space group Cmcm, 12 atoms in the primitive cell, 31.71 Å³ per atom, 5.60 g/cm³", "Neighbours: Cs has 8 Se (2 at 3.66, 4 at 3.81 and 2 at 3.87 Å). Tb has 6 Se (4 at 2.90 and 2 at 2.94 Å) [TbSe₆ octahedron, angles 86 to 94°]. Cd has 4 Se (2 at 2.59 and 2 at 2.67 Å) [CdSe₄ tetrahedron, angles 106 to 121°]. Se1 has 2 Cd at 2.67 Å (106° apart), 2 Tb at 2.94 Å and 2 Cs at 3.66 Å. Se2 has 1 Cd at 2.59 Å, 2 Tb at 2.90 Å and 3 Cs (2 at 3.81 and 1 at 3.87 Å). The shortest Tb–Cd distance is 3.55 Å.", "Formation energy: −1.439 eV per atom, from bcc Cs (space group Im-3m), hcp Tb (space group P6_3/mmc), hcp Cd (space group P6_3/mmc) and trigonal Se (space group P3_121).", "Magnetism: no moments survive from a start with parallel spins. Tb's 4f moment is left out, since its 4f electrons are held in the core.", "Band gap (MS2): 2.54 eV, direct, at Γ. The conduction bands are as low at the zone-boundary point k = (0, 1, 0), to within 0.01 eV. Here k is in the reciprocal axes of the conventional cell."]}, "run_times": {"this_calculation": ["VASP, MS2 single point, 2 runs (12 atoms): 3.7 min (20 k-points, spin-polarised, light settings) and 7.0 min (81 k-points) on 4 vCPUs.", "The learned potential PET-OMat, finite-difference Hessian to precondition DFT's relaxation (12 atoms): 11 s on 4 vCPUs (AMD EPYC).", "VASP, MS2 relaxation (12 atoms, 20 k-points, 3 steps): 4.0 min on 16 vCPUs (AMD EPYC).", "VASP, MS2 single point with band energies (12 atoms, 24 k-points, bands at 57 k-points): 5.8 min on 16 vCPUs (AMD EPYC).", "Together these used 3.3 vCPU-hours."]}}